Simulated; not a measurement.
{"formula": "Rh2CoSn", "space_group": "I4/mmm", "property": "Mössbauer parameters", "of": {"nucleus": "119Sn"}, "method": {"name": "r²SCAN", "program": "dft", "known_error": "In our tests its isomer shifts missed 27 measured ones by 0.12 mm/s on average, and its splittings were typically a quarter off, and too large for tin(II)."}, "notes": ["The parameters are for atoms at rest. Velocities are for the γ ray of 23.87 keV. The splitting has the sign of eQVzz, for the excited level's tabulated quadrupole moment Q of −132 mb (Stone, IAEA, INDC(NDS)-0833, 2021).", "The hyperfine field rests on the calculated magnetic order, leaves out its orbital and dipolar parts, and isn't given as a value. At Sb in Pd₂MnSb it was 15% too large (Phys. Rev. C 13, OSTI 7362589).", "The isomer shift is against CaSnO₃ or SnO₂, from the density at the nucleus by a straight line that is fitted to the measured shifts of 27 sites. How well it ranks similar crystals hasn't been tested.", "Spin–orbit coupling is left out, which can move the gradients at and beside Sn. In our tests it moved some heavy elements' by next to nothing, and Bi's in Bi₂Se₃ by over half.", "The gradients are those of the magnetic state, whose order, uneven filling of the orbitals or slight distortion can give a site a gradient or an asymmetry that the structure's symmetry forbids.", "The remaining notes are on the crystal's structure and ground state.", "r²SCAN puts the magnetic metals Cr, Fe and Co too low in energy beside many of their compounds, so one that has been made can seem unstable, most of all where that element is among its competing phases.", "r²SCAN can give a metal moments that are too large, or that the real one lacks, and can choose the wrong order."], "structure": {"cell": {"a": 4.29, "c": 6.389}, "sites": [["Rh", "4d", 0, 0.5, 0.25], ["Co", "2a", 0, 0, 0], ["Sn", "2b", 0, 0, 0.5]], "relaxed_in": "r²SCAN", "starting_structure": "a calculated one from the Materials Project"}, "values": {"sites": {"Sn": {"isomer_shift_mm_per_s": 1.31, "quadrupole_splitting_mm_per_s": 0.13, "Vzz_1e21_V_per_m2": -1.62, "asymmetry": 0, "Vzz_axis": "along c", "contact_hyperfine_field_T": null}}}, "ground_state": {"method": "r²SCAN", "program": "dft", "energy_above_hull_meV_per_atom": 15, "magnetic_order": "ferromagnetic"}, "notes_on_the_results": {"notes": ["At Sn the calculation gives a contact hyperfine field of −8.3 T, counted as positive along the crystal's net spin moment.", "By Löwdin's projections, Sn's valence shell holds 1.33 s and 2.86 p electrons, of which the p orbital along the axis of Vzz holds 0.97 electrons, and the two across it 0.95 each on average. These counts move charge from anions to cations, so they compare only between sites with like neighbours, and to about 0.03 electron. In our tests an imbalance of under 0.2 electron followed the gradient poorly. In a few test crystals an s electron was worth about +3.6 mm/s of shift, and a p electron −0.4."]}, "run_times": {"this_property": ["r²SCAN single point with electric field gradients, 2 runs (4 atoms, spin-polarised): 32 s (19×19×19 k-mesh) and 62 s (26×26×26 k-mesh) on 16 vCPUs (AMD EPYC).", "r²SCAN single point (4 atoms, 3,888 k-points, spin-polarised): 86 s on 4 vCPUs (AMD EPYC).", "Together these used 31 vCPU-minutes."]}}